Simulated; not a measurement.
{"formula": "AgSb2O6", "space_group": "C2/m", "property": "magnetic ground state among collinear orders", "method": {"name": "r²SCAN", "program": "dft", "known_error": "On insulators without a U in our tests, it told rightly whether a magnet has a net moment or is an antiferromagnet in 124 of 135, missed measured ordered moments by 0.4 μB on average, and gave an order to 9 of 22 that really have none. Its competing phases and elements may have used one too. Put on one zero, their energies agreed within 0.13 meV per atom in nine of ten, but about one magnetic run in fifty ended in another state."}, "notes": ["The moments are spins alone, and a site's is that within a sphere whose radius is about 0.4 of its atom's shortest bond.", "A label such as O1 counts that element's sites, in the structure's order.", "The values with spin–orbit coupling rest on a further run, with no atom moved and the spins started along c. All the others leave it out."], "caution": "Some of these results are doubtful; see the notes after them.", "values": {"magnetic_order": "antiferromagnetic", "kind_of_order_is_decided_in_this_method": false, "net_moment_μB_per_formula_unit": 0.0, "site_moments_μB": {"Ag": [0.46, -0.46], "O1": [0.08, -0.08], "O2": [0.04, -0.04]}, "with_spin_orbit": {"sizes_of_spin_moments_μB": {"Ag": 0.46}}, "without_it_on_the_same_k_points": {"sizes_of_spin_moments_μB": {"Ag": 0.46}}, "list_of_orders_from_another_structure_or_filling": [{"order": "parallel spins", "energy_meV_per_magnetic_atom": 0}, {"order": "spins opposed in half of the Ag–Ag pairs at 4.74 Å and 2/3 at 5.28 Å", "energy_meV_per_magnetic_atom": 6.2}, {"order": "the ground state's order (spins opposed in all of the Ag–Ag pairs at 4.74 Å and 2/3 at 5.28 Å)", "energy_meV_per_magnetic_atom": 12.6}, {"order": "spins opposed in none of the Ag–Ag pairs at 4.74 Å and 2/3 at 5.28 Å", "energy_meV_per_magnetic_atom": 40}]}, "structure": {"cell": {"a": 5.233, "b": 9.238, "c": 4.783, "beta": 95.48}, "sites": [["Ag", "2a", 0, 0, 0], ["Sb", "4h", 0, 0.3312, 0.5], ["O", "4i", 0.3483, 0, 0.2752], ["O", "8j", 0.2029, 0.183, 0.7258]], "relaxed_in": "r²SCAN", "starting_structure": "a calculated one, made by putting other elements into a structure from the Materials Project or the Crystallography Open Database and relaxing it with the learned potential PET-OMat"}, "ground_state": {"method": "r²SCAN", "program": "dft", "energy_above_hull_meV_per_atom": 31}, "notes_on_the_results": {"notes": ["By their coarse meshes of k-points, the list's energies can be several meV off.", "The runs in the list of orders had another structure, spin state or filling of the orbitals than the ground state, so their energies don't measure the coupling of its spins.", "In a separate calculation of its elastic constants at 0 K, a strain lowered the structure's energy, so it came out mechanically unstable. These values are for it undistorted.", "The crystal's relaxation began in space group P-31m with 9 atoms in the primitive cell, and didn't keep that symmetry.", "The magnetic order is undecided, since the states that were compared may fill their orbitals differently. The values are for the one that ends lowest. Spins are opposed in all of the Ag–Ag pairs at 4.78 Å and in none at 5.23 Å.", "This is the lowest state found from six collinear starts. The list's distances and energies, per Ag, are from rougher runs with fewer k-points, on the structure to which parallel spins first relaxed. With the two compared states relaxed and with the full k-points, this state lies 37 meV per Ag below parallel spins. The list leaves out further states, from +62 up.", "This order ends lower than in the list, after a relaxation that strains the crystal by up to 5.1% and shifts atoms by up to 0.11 Å.", "This order drops a symmetry axis through the Ag ions, whose partly filled d level can then take a filling of its orbitals that parallel spins may have missed. So its difference from parallel spins may not be a coupling of the spins, and the order is in doubt.", "Parallel spins gain 28 meV per Ag by a distortion that changes the crystal's symmetry, to which an opposed order led, and the comparison allows for that.", "Without a U, the gap in r²SCAN of a compound with moments on an open d shell can be several times too narrow."]}}